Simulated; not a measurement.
{"formula": "MgZr2Ni9", "space_group": "P4/mmm", "property": "Bader charges", "method": {"name": "r²SCAN, with Bader's analysis of the density", "program": "our DFT code", "known_error": "In our tests on over 100 crystals, our DFT code's and VASP's mean charges of an element differed by 0.01 e in the median, and by about 0.3 e at most, in perchlorates, where our DFT code's match a calculation with all the electrons."}, "notes": ["Sites are numbered by element in the order of the structure's list, and are given only where an element's atoms differ by 0.05 e or more.", "A Bader charge is not an oxidation state: in a salt it's usually smaller, and in an alloy it also counts how the atoms share the space.", "Our own script averages the atoms' charges, and gives any maximum of the density on a bond between two like atoms of a non-metal or metalloid to those atoms.", "Electrons between the atoms, as in an electride, count as an atom's unless the density has a maximum there.", "The remaining notes are on the crystal's structure and ground state.", "r²SCAN can give a metal moments that are too large, or that the real one lacks, and can choose the wrong order."], "caution": "The crystal's structure or ground state is in some doubt; see the notes after the results.", "values": {"mean_charges_e": {"Mg": 1.59, "Zr": 1.56, "Ni": -0.52}, "charges_of_unlike_sites_e": {"Ni1": -0.46, "Ni2": -0.51, "Ni3": -0.53, "Ni4": -0.55}, "mean_basin_volumes_Å3": {"Mg": 4.8, "Zr": 12.0, "Ni": 13.4}}, "structure": {"cell": {"a": 3.693, "c": 10.951}, "sites": [["Mg", "1a", 0, 0, 0], ["Zr", "2g", 0, 0, 0.3273], ["Ni", "1c", 0.5, 0.5, 0], ["Ni", "2e", 0, 0.5, 0.5], ["Ni", "2h", 0.5, 0.5, 0.3314], ["Ni", "4i", 0, 0.5, 0.1598]], "relaxed_in": "r²SCAN", "starting_structure": "a calculated one from the Alexandria database"}, "ground_state": {"method": "r²SCAN", "program": "our DFT code", "energy_above_hull_meV_per_atom": 50, "magnetic_order": "ferromagnetic", "kind_of_order_is_decided_in_this_method": false}, "notes_on_the_results": {"notes": ["The remaining notes are on the crystal's structure and ground state.", "The magnetic order is undecided, since the lowest states are too close to rank with confidence."]}, "run_times": {"this_property": ["Our DFT code, r²SCAN single point with Bader charges (12 atoms, 784 k-points, spin-polarised): 23 s on 16 vCPUs (AMD EPYC)."]}}